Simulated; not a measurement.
{"formula": "SnVF4", "space_group": "Cmmm", "property": "effective masses", "method": {"name": "r²SCAN+U without spin–orbit coupling or phonons, as the bare bands' conductivity masses, averaged over each edge's carriers at 300 K", "program": "The DFT code and BoltzTraP2 26.3.1"}, "notes": ["A carrier's mass is the harmonic mean over directions.", "The distance to the next band is the least at one k-point, among the states within 0.1 eV of the edge.", "A density-of-states mass is that of one band with both spins which would hold as many carriers.", "Spin–orbit coupling on its heavy atoms can change the masses markedly.", "The moments are held in their order, which a real crystal may have lost at 300 K. Another order, even of nearly the same energy, can halve or double a heavy mass.", "Values are capped at 50 mₑ. A heavier mass is only rough, and the interpolation's noise can make it far too light.", "These masses can depend strongly on the U, and with the same U two codes differed by a quarter in one of our tests. Real carriers in such a crystal may hop as small polarons, which are left out.", "Coordinates of k are in the reciprocal axes of the conventional cell.", "The remaining notes are on the crystal's structure and ground state.", "In our tests on five chlorides and bromides, the gap in r²SCAN with a U was up to 1.5 eV too narrow. We have tested no fluoride, whose gap may be several eV too narrow.", "r²SCAN+U can choose the wrong magnetic order, or give one to a crystal that really has none."], "caution": "Some of these results are doubtful; see the notes after them.", "values": {"electron_mass_mₑ": 0.72, "electron_masses_by_direction_mₑ": {"along c": 0.38, "along b": 0.74, "along a": 7.5}, "electron_density_of_states_mass_mₑ": 1.2, "effective_density_of_conduction_states_at_300_K_per_cm3": 3.2e+19, "conduction_bottom_at": "zone-boundary point k = (0, 0, 0.5)", "distance_to_the_next_conduction_band_of_its_spin_eV": 1.84, "distance_to_the_conduction_bottom_of_the_other_spin_eV": 0.03, "hole_mass_mₑ": 4.7, "hole_masses_by_direction_mₑ": {"along b": 2.9, "along c": 3.4, "along a": "over 50"}, "hole_density_of_states_mass_mₑ": 6.4, "effective_density_of_valence_states_at_300_K_per_cm3": 4.1e+20, "valence_top_at": "zone-boundary point k = (0.5, 0.5, 0.5)", "distance_to_the_next_valence_band_of_its_spin_eV": 0.17, "distance_to_the_valence_top_of_the_other_spin_eV": 1.84}, "structure": {"cell": {"a": 7.308, "b": 7.466, "c": 3.43}, "sites": [["Sn", "2a", 0, 0, 0], ["V", "2c", 0.5, 0, 0.5], ["F", "4g", 0.326, 0, 0], ["F", "4j", 0, 0.2231, 0.5]], "relaxed_in": "r²SCAN+U (U = 1 eV on V)", "starting_structure": "a calculated one from the Alexandria database"}, "ground_state": {"method": "r²SCAN+U", "program": "dft", "energy_above_hull_meV_per_atom": 158, "magnetic_order": "ferromagnetic", "kind_of_order_is_decided_in_this_method": false}, "notes_on_the_results": {"notes": ["Holes, whose edge lies at the zone-boundary point k = (0.5, 0.5, 0.5): 2.94 mₑ along b, 3.43 along c and 92 along a, with a harmonic mean of 4.67. Their density-of-states mass, that of one band with both spins which would hold as many carriers as all their valleys do, is 6.43 mₑ. At the edge's own wavevector, the next band of its spin lies 0.36 eV lower. Among the states within 0.1 eV of the edge, that vertical distance falls to about 0.17 eV. The other spin's edge lies about 1.84 eV lower.", "The remaining notes are on the crystal's structure and ground state.", "The magnetic order is undecided, since the lowest states are too close to rank with confidence.", "The gap depends on the order: in r²SCAN+U and on the same k-points, another state, with opposed spins and no net moment, has a gap that is 0.08 eV wider."], "on_the_method": {"known_error": "We have no test on magnets or on bands as narrow as its holes', whose masses depend strongly on the functional and the U, and whose real carriers often hop as small polarons."}}, "run_times": {"this_property": ["r²SCAN+U single point with band energies, 2 runs (6 atoms, 512 k-points, spin-polarised): 16 s (bands at 1 k-point) and 21 s (bands at 97 k-points) on 4 vCPUs (AMD EPYC).", "r²SCAN+U single point with band energies, 4 runs (6 atoms, 512 k-points, spin-polarised): from 9 s to 15 s (both of those: bands at 320 k-points) on 16 vCPUs (AMD EPYC), summing to 46 s.", "BoltzTraP2, band interpolation and Boltzmann transport (6 atoms, 5 bands, 600 irreducible k-points): 8 s on 4 vCPUs (AMD EPYC).", "Together these used 15 vCPU-minutes."]}}